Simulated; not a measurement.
{"formula": "Gd3Si2O6Cl5", "space_group": "C2/m", "property": "electronic permittivity and Born charges", "method": {"name": "HSE06 perturbation theory, with the ions held, on the structure from r²SCAN, in its magnetic order", "program": "dft", "known_error": "In our tests of HSE06 on 15 magnetic insulators, beside four in which it gave no value or didn't finish, the electronic permittivity was typically 6% from the measured one, and no crystal's mean error was much over 10%, except in two compounds of Eu, whose values were 20 and 51% too high."}, "notes": ["The indices and the reflectance, at normal incidence, hold well below the gap and above the vibrations, and the polarisability is by Clausius and Mossotti's relation. A single permittivity is a mean over directions, and the single index and the reflectance follow from the mean electronic permittivity. The principal indices are listed lowest first, and the birefringence is their spread.", "Tensors have x along a and y in the plane of a and b, and a Born tensor is that of the atom at its site's listed position, with a row for each direction of the field. An element's sites are numbered in the structure's order.", "The remaining notes are on the crystal's structure and ground state.", "The gap in r²SCAN is typically 20 to 30% too narrow, by our tests.", "r²SCAN can choose the wrong magnetic order, or give one to a crystal that really has none."], "caution": "Some of these results are doubtful; see the notes after them.", "structure": {"cell": {"a": 10.616, "b": 10.496, "c": 11.79, "beta": 103.16}, "sites": [["Gd", "4e", 0.25, 0.25, 0], ["Gd", "8j", 0.1667, 0.2484, 0.669], ["Si", "8j", 0.0361, 0.1447, 0.1429], ["O", "4g", 0, 0.1434, 0], ["O", "4i", 0.0473, 0, 0.1905], ["O", "8j", 0.0865, 0.2173, 0.8281], ["O", "8j", 0.1738, 0.2163, 0.1719], ["Cl", "4i", 0.2268, 0, 0.6678], ["Cl", "4i", 0.3142, 0, 0.0034], ["Cl", "4i", 0.3799, 0, 0.3576], ["Cl", "8j", 0.1058, 0.2159, 0.4202]], "relaxed_in": "r²SCAN", "starting_structure": "a calculated one from the Materials Project"}, "values": {"electronic_permittivity": 2.97, "refractive_index": 1.72, "principal_refractive_indices": [1.701, 1.717, 1.751], "birefringence": 0.05, "reflectance_below_the_gap": 0.07, "electronic_polarisability_Å3_per_formula_unit": 30.3, "electronic_permittivity_tensor": [[2.89, 0, 0], [0, 3.07, 0], [0, 0, 2.95]], "born_charges_e": [{"site": "Gd1", "mean": 3.99, "tensor": [[3.44, 0.46, -0.01], [0.07, 4.1, -0.01], [-0.01, 0, 4.43]]}, {"site": "Gd2", "mean": 3.97, "tensor": [[3.75, 0.24, 0], [-0.12, 4.03, -0.09], [0.01, 0.02, 4.14]]}, {"site": "Si", "mean": 3.47, "tensor": [[3.71, -0.01, 0], [0.02, 3.32, -0.09], [0, 0.27, 3.38]]}, {"site": "O1", "mean": -2.05, "tensor": [[-1.81, 0, 0], [0, -1.19, 0], [0, 0, -3.15]]}, {"site": "O2", "mean": -1.81, "tensor": [[-1.22, 0, 0], [0, -2.97, 0], [0, 0, -1.23]]}, {"site": "O3", "mean": -2.13, "tensor": [[-2.45, -0.58, 0.26], [-0.5, -1.34, 0.11], [0.26, 0.16, -2.59]]}, {"site": "O4", "mean": -2.13, "tensor": [[-2.43, -0.6, -0.25], [-0.53, -1.37, -0.14], [-0.25, -0.18, -2.6]]}, {"site": "Cl1", "mean": -1.31, "tensor": [[-0.62, 0, 0.01], [0, -2.73, 0], [0.02, 0, -0.59]]}, {"site": "Cl2", "mean": -1.27, "tensor": [[-0.68, 0, -0.01], [0, -2.58, 0], [0, 0, -0.55]]}, {"site": "Cl3", "mean": -1.32, "tensor": [[-0.6, 0, -0.03], [0, -2.78, 0], [-0.04, 0, -0.58]]}, {"site": "Cl4", "mean": -1.3, "tensor": [[-1.84, -0.02, 0], [0.01, -0.56, -0.03], [0, -0.07, -1.49]]}]}, "ground_state": {"method": "r²SCAN", "program": "dft", "energy_above_hull_meV_per_atom": 2, "magnetic_order": "antiferromagnetic", "kind_of_order_is_decided_in_this_method": false}, "notes_on_the_results": {"notes": ["The structure's stability wasn't tested in HSE06. In r²SCAN a vibration at Γ is imaginary, at 97i cm⁻¹.", "The remaining notes are on the crystal's structure and ground state.", "The magnetic order is undecided, since the lowest states are too close to rank with confidence."]}, "run_times": {"this_property": ["HSE06 single point (32 atoms, 9 k-points, spin-polarised): 60 s on 16 vCPUs (AMD EPYC).", "HSE06 DFPT permittivity and Born charges with their ground state (32 atoms, 9 k-points, further k-points of its own for the field's response, spin-polarised): 21 min on 32 vCPUs (AMD EPYC).", "Together these used 11 vCPU-hours."]}}